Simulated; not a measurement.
{"formula": "Y4In2O", "space_group": "P2_1/m", "property": "surface energy and work function", "of": {"face": "(0 1 0)", "termination": "half a plane of Y, with Y2In2O at 1.70 Å beneath it as cut"}, "method": {"name": "r²SCAN on a slab", "program": "dft", "known_error": "In our r²SCAN tests on four faces of Fe and Ni, work functions were 0.25 to 1.0 eV too low, and Fe's mean surface energy matched measurement; other magnets' are untested."}, "notes": ["The slab was started in the crystal's magnetic order, and no other was tried at the face.", "The surface stress is rough: in our test on one face of a metal, it went from 0.8 to 1.9 N/m with the mesh and the thickness.", "The cut leaves half of one plane on each side, and a face that ends in a whole plane can have very different values.", "The cut breaks 14.8 Y–In (3.14 to 3.59 Å) and 3.7 Y–Y (3.46 Å) bonds per nm², for the two new faces together.", "The slab is bare and stoichiometric. A learned potential (PET-OMat) chose its cut and starting positions, from which r²SCAN relaxed it. A reconstruction may have been missed, and no other thickness was tried."], "caution": "The crystal's structure or ground state is in some doubt; see the notes after the results.", "values": {"surface_energy_J_per_m2": 1.08, "work_function_eV": 2.68, "tensile_surface_stress_averaged_over_directions_N_per_m": 0.0, "outer_atoms_move_out_from_slab_middle_A": {"Y": -0.27}}, "structure": {"cell": {"a": 6.37, "b": 6.851, "c": 9.068, "beta": 110.67}, "sites": [["Y", "2e", 0.0807, 0.25, 0.3513], ["Y", "2e", 0.1311, 0.25, 0.9497], ["Y", "4f", 0.464, 0.5024, 0.7236], ["In", "2e", 0.6926, 0.25, 0.0268], ["In", "2e", 0.8115, 0.25, 0.5873], ["O", "2e", 0.2984, 0.25, 0.208]], "relaxed_in": "r²SCAN", "starting_structure": "a calculated one from the Alexandria database", "slab": {"atoms": 28, "thickness_A": 13.7, "surface_cell": {"a": 6.37, "b": 9.06, "gamma": 110.5}}}, "ground_state": {"method": "r²SCAN", "program": "dft", "energy_above_hull_meV_per_atom": 40, "magnetic_order": "ferromagnetic", "kind_of_order_is_decided_in_this_method": false}, "notes_on_the_results": {"notes": ["Another cut of this face gives 1.15 J/m², as the mean of its two sides.", "The remaining notes are on the crystal's structure and ground state.", "The magnetic order is undecided, since a rougher run with opposed spins, which are slight within the atomic spheres, ended near or below parallel spins and wasn't followed up. DFT often gives a metal weak moments that the real one lacks, so this one's may not be real."]}, "run_times": {"this_property": ["The learned potential PET-OMat, first guess at the structure, which DFT may not use (14 atoms): 11 s on 4 vCPUs (AMD EPYC).", "The learned potential PET-OMat, screening and relaxations of candidate slabs, 3 runs (at most 96 atoms): from 45 s (1 face) to 3.0 min (14 faces) on 16 vCPUs, summing to 5.3 min.", "r²SCAN relaxation in a fixed cell, 5 runs (28 atoms, spin-polarised, cell with vacuum): from 2.3 min (24 k-points, 6 steps) to 5.3 min (24 k-points, 7 steps) on 16 vCPUs (AMD EPYC), summing to 18 min.", "r²SCAN single point, 8 runs (spin-polarised): from 87 s (14 atoms, 528 k-points) to 8.3 min (28 atoms, 54 k-points, cell with vacuum) on 16 vCPUs (AMD EPYC), summing to 24 min.", "Together these used 13 vCPU-hours.", "These runs were for 5 cuts of its faces together."]}}